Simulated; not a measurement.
{"formula": "KMgP3O9", "space_group": "P-6c2", "property": "Seebeck coefficient against doping and temperature", "of": {"carriers": "electrons"}, "method": {"name": "Boltzmann equation at a constant relaxation time, on HSE06's bands with spin–orbit coupling, as our own script fitted them to its levels and r²SCAN's", "program": "The DFT code and BoltzTraP2 26.3.1", "known_error": "In our only tests with gaps over 1 eV in r²SCAN, on three oxides and TiCoSb, whose gaps reach 2.2 eV, it fell short of all 14 measured coefficients, typically by a third. Our checks add no k-points between the lines that a note describes, so a value can occasionally be off by several times what they show, above all where many bands cross near an edge, as in a supercell."}, "notes": ["Each mass is that of one parabolic band with as many electrons and the same conductivity or Seebeck coefficient.", "The values without an axis are for grains of all orientations side by side.", "While one sign of carrier conducts, the coefficient depends on how the relaxation time changes with energy, and not on its length. The second set of values has scattering in proportion to the density of states, which in doped crystals missed measurements by more, nearly always falling short, and sometimes had the wrong sign.", "The highest power factor is sought among the dopings of 10¹⁷ to 10²¹ per cm³ that give the coefficient the carriers' own sign, and leave the Fermi level within 0.5 eV of the gap.", "Doping only moves the Fermi level in the static crystal's bands, which is crude at 10²¹ per cm³. Phonon drag and polarons are left out, and whether the crystal can be so doped or so heated isn't calculated.", "The remaining notes are on the crystal's structure and ground state.", "A real form can lie above another if it is made at high pressure or temperature. DFT can also misrank two forms, as r²SCAN puts rutile above anatase, and hcp Co above bcc.", "The gap in r²SCAN is typically 20 to 30% too narrow, by our tests."], "structure": {"cell": {"a": 6.623, "c": 9.822}, "sites": [["K", "2a", 0, 0, 0], ["Mg", "2c", "1/3", "2/3", 0], ["P", "6k", 0.4416, 0.049, 0.25], ["O", "6k", 0.4275, 0.2839, 0.25], ["O", "12l", 0.0741, 0.4115, 0.12]], "relaxed_in": "r²SCAN", "starting_structure": "a measured one from the Crystallography Open Database"}, "values": {"net_doping_per_cm3": [1e+18, 1e+19, 1e+20, 1e+21], "seebeck_coefficient_microvolt_per_K": {"300 K": [-410, -219, -72, null], "600 K": [-501, -305, -129, null], "900 K": [-554, -357, -172, null]}, "seebeck_coefficient_with_scattering_by_density_of_states_microvolt_per_K": {"300 K": [-365, -178, null, null], "600 K": [-454, -260, -93, null], "900 K": [-506, -310, -130, null]}, "seebeck_coefficient_by_axis_microvolt_per_K": {"a": {"300 K": [-410, -219, -72, null], "600 K": [-501, -305, -129, null], "900 K": [-554, -357, -171, null]}, "c": {"300 K": [-410, null, null, null], "600 K": [-500, -305, -129, null], "900 K": [-554, -357, -172, null]}}, "conductivity_over_relaxation_time_1e18_per_ohm_m_s": {"300 K": [0.053, 0.53, 5.2, null], "600 K": [0.052, 0.52, 5.1, null], "900 K": [0.051, 0.51, 5.0, null]}, "conductivity_over_relaxation_time_by_axis_1e18_per_ohm_m_s": {"a": {"300 K": [0.055, 0.54, 5.3, null], "600 K": [0.054, 0.54, 5.3, null], "900 K": [0.053, 0.52, 5.2, null]}, "c": {"300 K": [0.05, null, 4.8, null], "600 K": [0.049, 0.48, 4.7, null], "900 K": [0.047, 0.47, 4.7, null]}}, "fermi_level_above_the_conduction_band_bottom_eV": {"300 K": [-0.06, 0.01, 0.14, null], "600 K": [-0.17, -0.05, 0.13, null], "900 K": [-0.31, -0.12, 0.1, null]}, "conductivity_mass_in_electron_masses": {"300 K": [0.53, 0.53, 0.55, null], "600 K": [0.54, 0.54, 0.55, null], "900 K": [0.55, 0.55, 0.56, null]}, "seebeck_mass_in_electron_masses": {"300 K": [0.52, 0.53, 0.53, null], "600 K": [0.53, 0.53, 0.53, null], "900 K": [0.53, 0.53, 0.54, null]}, "highest_power_factor_over_relaxation_time_1e10_W_per_m_K2_s": {"300 K": 3.0, "600 K": 8.4, "900 K": 15}, "doping_at_that_power_factor_per_cm3": {"300 K": 3e+19, "600 K": 9e+19, "900 K": 2e+20}, "seebeck_coefficient_at_that_power_factor_microvolt_per_K": {"300 K": -131, "600 K": -134, "900 K": -134}, "gap_of_these_bands_eV": 7.01}, "ground_state": {"method": "r²SCAN", "program": "dft", "energy_above_hull_meV_per_atom": 6, "magnetic_order": "none"}, "notes_on_the_results": {"notes": ["The bands are r²SCAN's, corrected by a fit to HSE06's own levels at 36 k-points. Near the edges the fit misses a point that is left out of it by about 1 meV, on average.", "The bands have a gap of 7.01 eV, against a gap of 5.83 eV in r²SCAN with spin–orbit coupling.", "Within 0.3 eV of their bottom, the conduction bands have minima at Γ (one valley).", "The sums count the calculated bands' states within 1.2 eV of the band edges, with BoltzTraP2's limit on the Fermi function's argument (fd._FD_XMAX) set to 60. For the second set, our script finds the mean squared velocity at each energy in bins of 0.005 meV, on up to eight randomly shifted k-meshes.", "BoltzTraP2 interpolated the bands from 171 k-points that symmetry leaves distinct, and misses further points near the edges by about 1 meV. The crystal's lattice planes lie up to 9.8 Å apart, so each k-point near a band edge was put on a line of 16 across the zone, at right angles to those planes. As a check, the sums were repeated with lines of half as many, and with a Fourier series that is smoother from one line to the next, each time with other random shifts. That changes the given tables of Seebeck coefficients and conductivities by 5% or less, with a coefficient's size taken as at least 86 μV/K and at most 500. Any that it changes by over 5%, or doesn't give, is null, as is an axis's coefficient wherever its conductivity is. So is any mass or power factor that rests on one, or itself changes by over 10%, or whose best doping isn't settled.", "A Seebeck coefficient is also null where the Fermi level would lie over 0.5 eV beyond the gap, which wasn't calculated.", "The remaining notes are on the crystal's structure and ground state.", "The crystal lies 6 meV per atom above another structure of this formula, one from our own calculations in space group R3."]}, "run_times": {"this_property": ["r²SCAN+SOC single point with band energies, 4 runs (28 atoms, 48 k-points): from 30 s (bands at 6 k-points) to 2.1 min (bands at 48 k-points) on 16 vCPUs (Intel Xeon), summing to 5.2 min.", "Gaussian-process model of a hybrid's correction to the bands, 3 runs: 1 to 2 s each on 4 vCPUs (AMD EPYC), summing to 5 s.", "HSE06+SOC single point with band energies, 5 runs (28 atoms, 18 k-points, bands at 6 k-points, light settings): 4.4 to 7.6 min each on 32 vCPUs (Intel Xeon), summing to 29 min.", "r²SCAN+SOC single point with band energies, 2 runs (28 atoms, 48 k-points, bands at 50 k-points): 2.1 to 2.6 min each on 16 vCPUs (Intel Xeon).", "BoltzTraP2, band interpolation and Boltzmann transport, 3 runs (28 atoms, 24 bands): from 32 s to 48 s (both of those: 171 irreducible k-points) on 4 vCPUs (AMD EPYC), summing to 1.9 min.", "BoltzTraP2, band interpolation and search for valleys (28 atoms, 24 bands, 77 irreducible k-points): 3 s on 4 vCPUs (AMD EPYC).", "Together these used 18 vCPU-hours."]}}